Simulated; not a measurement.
{"formula": "Ba6Bi3As", "space_group": "P2_1/c", "property": "phonon spectrum", "method": {"name": "harmonic phonons by finite displacements in r²SCAN+rVV10", "program": "Our DFT code for the forces and phonopy 4.13 for the interpolation, with our own scripts for the force constants and sums", "known_error": "In our tests of r²SCAN, 11 of 136 crystals with a measured structure had an imaginary mode, and in 7 crystals whose lowest mode was at 20i to 73i cm⁻¹, VASP's lay within 9 cm⁻¹ of it."}, "notes": ["The force constants are from frozen waves at 8 distinct wavevectors, on a superlattice that is at least 17 Å across.", "The LO–TO splitting is from Born charges and ε∞ found by perturbation theory in our DFT code with r²SCAN.", "The optical frequencies at Γ are without the shift of the longitudinal modes.", "The zone's boundary is listed only where a wave doubles the cell.", "The dispersion's lines are in the reciprocal axes of the conventional cell, and run from Γ up to the wave that doubles the primitive cell. A point with * is interpolated, which is least sure for the lowest branches, and can make a real mode imaginary. At ζ = 0 the longitudinal modes have their shift for that direction.", "A negative frequency is an imaginary one.", "Wavevectors q are in the reciprocal axes of the conventional cell.", "The vibrations are calculated without spin–orbit coupling, which can shift them with such heavy atoms.", "The remaining notes are on the crystal's structure and ground state.", "The ground state's two gaps alone don't show whether spin–orbit coupling has inverted the bands.", "Without spin–orbit coupling, the gap in r²SCAN+rVV10 of a compound of Pb, Bi or Po can be far wider than the real one, as it is in PbTe and Bi₂Te₃.", "With spin–orbit coupling a gap in r²SCAN+rVV10 is usually too narrow, unless the bands are inverted, so it needn't be nearer the real one than the gap without."], "caution": "Some of these results are doubtful; see the notes after them.", "structure": {"cell": {"a": 8.513, "b": 9.192, "c": 14.72, "beta": 125.18}, "sites": [["Ba", "4e", 0.1255, 0.1798, 0.4328], ["Ba", "4e", 0.2545, 0.6956, 0.4286], ["Ba", "4e", 0.4047, 0.0732, 0.2588], ["Bi", "2a", 0, 0, 0], ["Bi", "4e", 0.2207, 0.0816, 0.749], ["As", "2d", 0.5, 0, 0.5]], "relaxed_in": "r²SCAN+rVV10", "starting_structure": "a calculated one from the Alexandria database"}, "values": {"has_imaginary_modes": true, "most_imaginary_frequency_cm-1": -12, "most_imaginary_at": "q = (1/2, 0, 0)", "highest_frequency_cm-1": 156, "optical_frequencies_at_gamma_cm-1": [2, 20, 22, 22, 30, 36, 37, 37, 38, 40, 40, 42, 42, 44, 44, 51, 52, 53, 53, 56, 56, 58, 59, 64, 64, 68, 73, 75, 76, 78, 83, 83, 87, 87, 89, 91, 92, 93, 93, 97, 98, 99, 100, 101, 104, 104, 106, 106, 108, 115, 116, 122, 126, 139, 140, 146, 148], "highest_longitudinal_frequency_at_gamma_cm-1": 156, "frequencies_at_zone_boundary_cm-1": {"q = (1/2, 0, 0)": [-12, 16, 22, 23, 23, 25, 25, 27, 28, 32, 35, 36, 37, 40, 42, 42, 48, 49, 51, 52, 53, 56, 58, 60, 61, 62, 67, 67, 68, 71, 77, 77, 79, 80, 82, 82, 84, 84, 88, 88, 89, 91, 92, 97, 98, 100, 102, 103, 104, 105, 108, 109, 121, 121, 123, 126, 140, 145, 150, 153], "q = (1/2, 1/2, 1/2)": [9, 9, 18, 18, 20, 20, 32, 32, 34, 34, 34, 34, 38, 38, 41, 41, 44, 44, 48, 48, 48, 48, 51, 51, 58, 58, 67, 67, 75, 75, 77, 77, 79, 79, 80, 80, 89, 89, 91, 91, 96, 96, 98, 98, 100, 100, 104, 104, 108, 108, 109, 109, 116, 116, 123, 123, 141, 141, 149, 149], "q = (0, 1/2, 1/2)": [11, 11, 14, 14, 26, 26, 31, 31, 32, 32, 38, 38, 38, 38, 42, 42, 52, 52, 53, 53, 56, 56, 58, 58, 64, 64, 65, 65, 69, 69, 75, 75, 77, 77, 84, 84, 84, 84, 89, 89, 91, 91, 96, 96, 98, 98, 100, 100, 104, 104, 107, 107, 122, 122, 126, 126, 141, 141, 152, 152], "q = (0, 1/2, 0)": [11, 11, 19, 19, 24, 24, 27, 27, 33, 33, 39, 39, 40, 40, 45, 45, 45, 45, 50, 50, 54, 54, 56, 56, 61, 61, 68, 68, 71, 71, 73, 73, 77, 77, 82, 82, 85, 85, 91, 91, 93, 93, 97, 97, 100, 100, 102, 102, 105, 105, 107, 107, 119, 119, 128, 128, 140, 140, 151, 151], "q = (1/2, 0, 1/2)": [12, 12, 15, 15, 20, 20, 27, 27, 32, 32, 36, 36, 40, 40, 44, 44, 48, 48, 49, 49, 52, 52, 61, 61, 64, 64, 65, 65, 68, 68, 77, 77, 78, 78, 82, 82, 84, 84, 88, 88, 94, 94, 96, 96, 100, 100, 103, 103, 105, 105, 108, 108, 119, 119, 124, 124, 142, 142, 150, 150], "q = (1/2, 1/2, 0)": [14, 14, 24, 24, 25, 25, 26, 26, 32, 32, 32, 32, 33, 33, 38, 38, 43, 43, 46, 46, 54, 54, 55, 55, 66, 66, 68, 68, 71, 71, 74, 74, 81, 81, 85, 85, 86, 86, 89, 89, 96, 96, 97, 97, 100, 100, 103, 103, 106, 106, 106, 106, 119, 119, 123, 123, 144, 144, 148, 148], "q = (0, 0, 1/2)": [14, 14, 18, 18, 20, 20, 28, 28, 28, 28, 34, 34, 42, 42, 47, 47, 49, 49, 49, 49, 54, 54, 58, 58, 59, 59, 63, 63, 76, 76, 79, 79, 79, 79, 82, 82, 88, 88, 90, 90, 94, 94, 96, 96, 98, 98, 101, 101, 105, 105, 107, 107, 118, 118, 126, 126, 142, 142, 150, 150]}, "dispersion_cm-1": {"(ζ, 0, 0)": {"ζ = 0": [0, 0, 0, 2, 22, 22, 24, 30, 36, 37, 37, 38, 40, 40, 42, 42, 45, 51, 51, 52, 53, 53, 56, 56, 58, 59, 64, 64, 69, 73, 75, 78, 79, 83, 83, 87, 87, 89, 91, 92, 93, 93, 97, 98, 99, 100, 103, 104, 104, 106, 107, 108, 115, 116, 126, 126, 140, 140, 148, 154], "ζ = 1/4*": [12, 13, 14, 19, 20, 24, 25, 27, 31, 33, 35, 36, 37, 38, 41, 44, 48, 48, 49, 51, 54, 56, 57, 59, 59, 63, 64, 67, 71, 72, 76, 77, 80, 80, 82, 84, 85, 87, 88, 91, 91, 91, 96, 98, 99, 101, 101, 103, 104, 105, 107, 109, 118, 119, 125, 126, 140, 145, 147, 154], "ζ = 1/2": [-12, 16, 22, 23, 23, 25, 25, 27, 28, 32, 35, 36, 37, 40, 42, 42, 48, 49, 51, 52, 53, 56, 58, 60, 61, 62, 67, 67, 68, 71, 77, 77, 79, 80, 82, 82, 84, 84, 88, 88, 89, 91, 92, 97, 98, 100, 102, 103, 104, 105, 108, 109, 121, 121, 123, 126, 140, 145, 150, 153]}, "(0, ζ, 0)": {"ζ = 0": [0, 0, 0, 2, 20, 22, 26, 30, 36, 37, 37, 38, 40, 40, 42, 42, 44, 45, 51, 52, 53, 55, 56, 56, 58, 59, 64, 64, 68, 73, 75, 76, 78, 83, 83, 87, 87, 89, 91, 92, 93, 97, 97, 98, 100, 101, 103, 104, 105, 106, 106, 108, 115, 116, 122, 134, 139, 140, 146, 156], "ζ = 1/4*": [8, 10, 13, 17, 21, 26, 27, 29, 33, 34, 35, 37, 40, 41, 43, 44, 46, 48, 49, 50, 52, 54, 55, 57, 57, 62, 64, 70, 70, 72, 74, 75, 78, 81, 81, 83, 87, 87, 88, 91, 94, 97, 97, 98, 99, 100, 102, 103, 105, 105, 105, 108, 117, 118, 124, 133, 139, 140, 148, 154], "ζ = 1/2": [11, 11, 19, 19, 24, 24, 27, 27, 33, 33, 39, 39, 40, 40, 45, 45, 45, 45, 50, 50, 54, 54, 56, 56, 61, 61, 68, 68, 71, 71, 73, 73, 77, 77, 82, 82, 85, 85, 91, 91, 93, 93, 97, 97, 100, 100, 102, 102, 105, 105, 107, 107, 119, 119, 128, 128, 140, 140, 151, 151]}, "(0, 0, ζ)": {"ζ = 0": [0, 0, 0, 2, 22, 22, 30, 30, 37, 37, 37, 38, 40, 42, 42, 42, 45, 45, 51, 52, 53, 53, 56, 57, 58, 59, 64, 64, 68, 73, 75, 78, 82, 83, 83, 87, 87, 89, 91, 92, 93, 93, 97, 98, 99, 100, 101, 104, 104, 106, 107, 108, 115, 116, 126, 126, 140, 142, 148, 152], "ζ = 1/4*": [7, 9, 11, 15, 16, 26, 29, 29, 29, 32, 38, 38, 41, 41, 43, 44, 45, 47, 51, 53, 53, 55, 55, 58, 58, 59, 62, 66, 69, 73, 77, 79, 81, 82, 82, 85, 86, 89, 91, 91, 92, 94, 96, 97, 98, 99, 101, 102, 104, 106, 106, 109, 117, 117, 126, 126, 141, 142, 148, 151], "ζ = 1/2": [14, 14, 18, 18, 20, 20, 28, 28, 28, 28, 34, 34, 42, 42, 47, 47, 49, 49, 49, 49, 54, 54, 58, 58, 59, 59, 63, 63, 76, 76, 79, 79, 79, 79, 82, 82, 88, 88, 90, 90, 94, 94, 96, 96, 98, 98, 101, 101, 105, 105, 107, 107, 118, 118, 126, 126, 142, 142, 150, 150]}}, "density_of_states": {"bin_width_cm-1": 10, "percent_of_modes": [1, 6, 7, 10, 9, 9, 6, 8, 10, 10, 11, 3, 4, 0, 5, 2], "percent_imaginary": 0.1}, "mean_frequency_cm-1": null, "zero_point_energy_meV_per_atom": null, "vibrational_entropy_J_per_K_mol_atoms": null, "isochoric_heat_capacity_J_per_K_mol_atoms": null}, "ground_state": {"method": "r²SCAN+rVV10", "program": "our DFT code", "energy_above_hull_meV_per_atom": 62, "magnetic_order": "none"}, "notes_on_the_results": {"notes": ["There are imaginary modes at 1 of the 8 wavevectors that were calculated. The lowest calculated mode is 12i cm⁻¹ at q = (1/2, 0, 0). It has 52% of its kinetic energy on Ba and 48% on Bi. So the crystal would probably distort at 0 K, unless zero-point motion prevents it. Heat can make such a structure stable, which harmonic phonons can't show.", "The sums over the modes don't count as values, since they need every mode to be real. With every imaginary mode, which is 0.1% of all, taken as a real one of the same size, the sums over the zone give a mean frequency of 73 cm⁻¹, a zero-point energy of 13.6 meV per atom, and at 298 K an entropy of 55.3 and a heat capacity of 24.6 J/(K·mol of atoms)."]}, "run_times": {"this_property": ["Our DFT code, r²SCAN+rVV10 single point, 146 runs: from 25 s (20 atoms, 64 k-points) to 8.4 min (40 atoms, 32 k-points) on 16 vCPUs, summing to 6.1 h.", "Our DFT code, r²SCAN DFPT permittivity and Born charges with their ground state (20 atoms, 24 k-points, 120-point k-mesh for the density and further k-points of its own for the field's response): 8.3 min on 16 vCPUs (Intel Xeon).", "phonopy, phonon spectrum and thermal properties from given force constants (20 atoms): 3 s on 4 vCPUs (AMD EPYC).", "phonopy, phonon density of states from given force constants (20 atoms): 1 s on 4 vCPUs (AMD EPYC).", "phonopy, phonon dispersion from given force constants (20 atoms): 1 s on 4 vCPUs (AMD EPYC).", "Together these used 100 vCPU-hours."]}}